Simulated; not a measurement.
{"formula": "K5NaH6", "space_group": "C2/m", "property": "Bader charges", "method": {"name": "r²SCAN, with Bader's analysis of the density", "program": "our DFT code", "known_error": "In our tests on over 100 crystals, our DFT code's and VASP's mean charges of an element differed by 0.01 e in the median, and by about 0.3 e at most, in perchlorates, where our DFT code's match a calculation with all the electrons."}, "notes": ["A Bader charge is not an oxidation state: in a salt it's usually smaller, and in an alloy it also counts how the atoms share the space.", "Our own script averages the atoms' charges, and gives any maximum of the density on a bond between two like atoms of a non-metal or metalloid to those atoms.", "The remaining notes are on the crystal's structure and ground state.", "The gap in r²SCAN is typically 20 to 30% too narrow, by our tests."], "structure": {"cell": {"a": 6.769, "b": 11.747, "c": 6.756, "beta": 109.43}, "sites": [["K", "2a", 0, 0, 0], ["K", "4g", 0, 0.3357, 0], ["K", "4h", 0, 0.1671, 0.5], ["Na", "2d", 0, 0.5, 0.5], ["H", "4i", 0.2659, 0, 0.7341], ["H", "8j", 0.2392, 0.3419, 0.7427]], "relaxed_in": "r²SCAN", "starting_structure": "a calculated one from the Alexandria database"}, "values": {"mean_charges_e": {"K": 0.78, "Na": 0.85, "H": -0.79}, "mean_basin_volumes_Å3": {"K": 23.5, "Na": 11.6, "H": 20.7}}, "ground_state": {"method": "r²SCAN", "program": "our DFT code", "energy_above_hull_meV_per_atom": 19, "magnetic_order": "none"}, "run_times": {"this_property": ["Our DFT code, r²SCAN single point with Bader charges (12 atoms, 180 k-points): 15 s on 4 vCPUs (Intel Xeon)."]}}